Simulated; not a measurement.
{"formula": "ScSb0.233As0.767", "space_group": "Fm-3m", "property": "random alloy", "of": {"alloy": "ScSb1-xAsx", "x": 0.767}, "method": {"name": "r²SCAN+rVV10 on a special quasirandom cell of 60 atoms, at 0 K and without the entropy of mixing", "program": "Our DFT code, and icet 4.0 for the arrangement", "known_error": "We have no test on such alloys, and in our tests on eight alloys of two metals, the mixing energy missed the measured or fitted one by 17 meV per atom on average, and by 48 in Cu–Au."}, "notes": ["Neither end member was found to have moments, and the cell was calculated without spin.", "The distances are means over each shared site's 6 nearest atoms.", "The formation energy is relative to hcp Sc (ferromagnetic in r²SCAN+rVV10, unlike the real metal; the moments lower that metal by about 40 meV per Sc atom), grey As and rhombohedral Sb."], "values": {"mixing_energy_meV_per_atom": 26.6, "interaction_parameter_eV_per_shared_site": 0.298, "formation_energy_eV_per_atom": -1.473, "density_g_per_cm3": 5.07, "volume_Å3_per_atom": 21.42, "volume_above_vegards_law_percent": 0.2, "mean_nearest_neighbour_distances_Å": {"Sc–Sb": 2.86, "Sc–As": 2.75}}, "structure": {"cell": {"a": 5.555}, "sites": [["Sc", "4a", 0, 0, 0], [{"Sb": 0.233, "As": 0.767}, "4b", 0.5, 0.5, 0.5]], "relaxed_in": "r²SCAN+rVV10", "starting_structure": "one between the relaxed ScSb and ScAs, both begun in the structure of ScSb, which is a measured one from the Crystallography Open Database"}, "ground_state": {"method": "r²SCAN+rVV10", "program": "our DFT code", "energy_above_hull_meV_per_atom": 27}, "repeats": [{"of": "a random alloy's supercell", "report": ["VASP and our DFT code each calculated the alloy's cell and its end members' again in r²SCAN+rVV10, with the atoms held. The cell had fewer k-points than for its values, whose error the two codes share.", "VASP's mixing energy is 0.3 meV per atom higher, and its forces on the cell differ by up to 0.01 eV/Å."], "run_times": {"this_calculation": ["Our DFT code, r²SCAN+rVV10 single point (60 atoms, 36 k-points): 1.7 min on 16 vCPUs (AMD EPYC).", "Our DFT code, r²SCAN+rVV10 single point, 2 runs (2 atoms): 5 s (17×17×17 k-mesh) and 7 s (16×16×16 k-mesh) on 4 vCPUs (AMD EPYC)."]}}], "notes_on_the_results": {"notes": ["The mixing energy takes the end members on the cell's own k-points, and would be 26.6 meV per atom with them on their usual meshes. In our tests on small cells of metals, the k-points left errors of up to 4 meV per atom in the mixing energy.", "The structure is the supercell's average, in ScSb's symmetry, and the atoms lie up to 0.21 Å from its sites. A learned potential took the relaxation's first steps, and DFT finished it."]}, "run_times": {"this_property": ["Our DFT code, r²SCAN+rVV10 single point, 4 runs (2 atoms): from 4 s (10×10×10 k-mesh, spin-polarised, light settings) to 6 s (6×6×6 k-mesh, spin-polarised) on 4 vCPUs (AMD EPYC), summing to 19 s.", "Our DFT code, r²SCAN+rVV10 relaxation, 2 runs (2 atoms, 4 steps): 8 s (12×12×12 k-mesh) and 12 s (16×16×16 k-mesh) on 4 vCPUs (AMD EPYC).", "Our DFT code, r²SCAN+rVV10 single point with band energies (2 atoms, 1,024 k-points, bands at 145 k-points): 5 s on 4 vCPUs (AMD EPYC).", "Our DFT code, r²SCAN+rVV10 single point with density of states (2 atoms, 14×14×14 k-mesh): 5 s on 4 vCPUs (AMD EPYC).", "Our DFT code, r²SCAN+rVV10+SOC single point with density of states (2 atoms, 14×14×14 k-mesh): 7 s on 16 vCPUs (AMD EPYC).", "The learned potential PET-MAD, first guess at the structure, which DFT may not use (2 atoms): 16 s on 4 vCPUs (AMD EPYC).", "Our DFT code, r²SCAN+rVV10 single point, 6 runs (2 atoms): from 5 s (6×6×6 k-mesh, spin-polarised) to 15 s (2,880 k-points) on 4 vCPUs (AMD EPYC), summing to 50 s.", "Our DFT code, r²SCAN+rVV10 single point (60 atoms, 96 k-points): 3.7 min on 16 vCPUs (AMD EPYC).", "Our DFT code, r²SCAN+rVV10 relaxation, 2 runs (2 atoms): 10 s (13×13×13 k-mesh, 4 steps) and 11 s (17×17×17 k-mesh, 3 steps) on 4 vCPUs (AMD EPYC).", "Our DFT code, r²SCAN+rVV10 relaxation (60 atoms, 36 k-points, 4 steps): 3.0 min on 16 vCPUs (AMD EPYC).", "Our DFT code, r²SCAN+rVV10 single point with band energies (2 atoms, 10×10×10 k-mesh, bands at 177 k-points): 4 s on 4 vCPUs (AMD EPYC).", "The learned potential PET-MAD, relaxations of the shaken end members, with the choice of their supercell, 2 runs: 30 s (60 atoms) and 48 s (110 atoms) on 4 vCPUs (AMD EPYC).", "Our DFT code, HSE06 single point with band energies, 2 runs (2 atoms, 7×7×7 k-mesh, bands at 2 k-points): 6 to 7 s each on 16 vCPUs (AMD EPYC).", "icet and the learned potential PET-MAD, search for a special quasirandom structure, and its relaxation to start DFT from (60 atoms): 34 s on 4 vCPUs (AMD EPYC).", "Together these used 2.2 vCPU-hours.", "Of these, the runs added for a random alloy's supercell (methods run: r²SCAN+rVV10, a learned potential, HSE06) used 2.1 vCPU-hours.", "A calculation may also rest on runs that weren't added for it.", "Its runs, timed or not, include those on its pure end members."]}}